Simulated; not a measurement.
{"series": "Zr through openings in monolayer 1T-SnS₂", "what_changes": "the opening", "about": "These values are gathered from the members' own records, and the series may have further members that aren't given here. A pair of members is compared in the methods that have both. The methods disagree on it if two put it in opposite orders, each by more than any stated margin, and it's otherwise too close to tell if one is within that margin. Signs are counted likewise. A percentage is null where the mean size is within the margin. Agreement between methods doesn't show that they're right.", "quantities": [{"quantity": "the barrier for one neutral atom to pass through, from where it lands on the upper face (0 where it falls into the opening; a low one can hide a deep trap, as it leaves out the energy to get away), in eV", "methods_and_checks": ["Plane-wave PAW DFT in our DFT code, on a neutral, free-standing sheet. r²SCAN+rVV10 (in TaS₂ and NbS₂, rev-vdW-DF2) relaxed the minima and paths, which the learned potential PET-MAD-S 1.6 proposed, and the other functionals are single points at its structures. The barriers are unchecked, as we found no measured one for a metal's passage through a known opening. Against related measurements, mostly on supported sheets or bulk crystals, r²SCAN+rVV10 missed two of our marks. Taking a top under the free atom's energy plus 0.3 eV as passable, it gave 4 of 5 reported outcomes (3 of them inferred with DFT's help), but not the only one that was blocked, Au at bilayer silica. For K on graphene it gave a binding 46% (0.46 eV) stronger, and a height just over 7% lower, than those on graphite, against marks of 25% and 7%. It met our marks on 6 bond lengths in graphene's holes (1.2% off on average; 4 are EXAFS fits of N-doped carbon powders) and on adatoms' sites and magnetism (5 of 6 right, but not Co's site). The search can miss a lower path or minimum. A second one, with other random starts and twice the effort, moved 5 of 58 random cases' barriers by over 0.1 eV: one down by 0.4 eV (53%), and four up by 8 to 14%. Another learned potential led DFT to a barrier over 0.1 eV lower in 2 of 27 (by 4 to 5%), and to such a deeper minimum in 1 of 28 (by 7% of its binding). Cells about twice as large moved 10 barriers by 0.05 eV on average (1.5% of their mean, but 45% of the smallest), and their binding energies by up to 7%, though the cases that depend most on the k-mesh weren't among them. In 4 cases VASP, on the same structures, differed by up to 0.02 eV in the barrier (at most 8%) and up to 0.13 eV in the binding energy (29% of that one)."], "members": [{"member": "no defect", "note": "A trap lies on the path, out of which the atom has to climb about 3.1 eV in r²SCAN+rVV10, more than the barrier from above. In r²SCAN+rVV10 the cell's moment is 2 μB at the upper landing and 0 at the top, so the barrier assumes that the spin changes freely on the way. The finer k-mesh moved r²SCAN+rVV10's binding energy from 6.59 to 6.13 eV, so it probably depends on the cell's size too. On that mesh the guest leaves a band partly filled, which at this coverage costs an energy that a lone atom wouldn't pay.", "r²SCAN+rVV10": 1.54, "HSE06+rVV10": 1.14, "rev-vdW-DF2": 1.42, "RPBE": 1.54}, {"member": "one S vacancy in the upper face", "note": "A trap lies on the path, out of which the atom has to climb about 3.1 eV in r²SCAN+rVV10, more than the barrier from above. On the way from below the atom meets a trap, out of which it has to climb about 3.6 eV in r²SCAN+rVV10, more than the barrier from that side. The highest hop stays outside the sheet, on one face, so the crossing itself is easier than the barrier. The finer k-mesh moved r²SCAN+rVV10's barrier from 0.42 to 0.59 eV, so it probably depends on the cell's size too.", "r²SCAN+rVV10": 0.59, "HSE06+rVV10": 0.66, "rev-vdW-DF2": 0.48, "RPBE": 0.5}, {"member": "two S vacancies, one in each face and as close as they can be", "note": "A trap lies on the path, out of which the atom has to climb about 2.8 eV in r²SCAN+rVV10, more than the barrier from above.", "r²SCAN+rVV10": 1.72, "HSE06+rVV10": 1.97, "rev-vdW-DF2": 1.43, "RPBE": 1.34}], "agreement": {"margin": 0.1, "all methods": {"on_each_member's_sign": {"agree": 3, "disagree": 0}, "on_each_pair's_order": {"disagree": 1}}, "HSE06+rVV10 against r²SCAN+rVV10": {"on_each_member's_sign": {"agree": 3, "disagree": 0}, "on_each_pair's_order": {"agree": 3, "disagree": 0}, "mean_difference": -0.0267, "mean_absolute_difference_as_percent_of_the_mean_size": 18.7, "mean_absolute_difference_in_changes_between_members_as_percent_of_their_mean_size": 57.5}, "rev-vdW-DF2 against r²SCAN+rVV10": {"on_each_member's_sign": {"agree": 3, "disagree": 0}, "on_each_pair's_order": {"disagree": 0, "too_close_to_tell": 1}, "mean_difference": -0.173, "mean_absolute_difference_as_percent_of_the_mean_size": 13.5, "mean_absolute_difference_in_changes_between_members_as_percent_of_their_mean_size": 15.9}, "RPBE against r²SCAN+rVV10": {"on_each_member's_sign": {"agree": 3, "disagree": 0}, "on_each_pair's_order": {"disagree": 1}, "mean_difference": -0.157, "mean_absolute_difference_as_percent_of_the_mean_size": 12.2, "mean_absolute_difference_in_changes_between_members_as_percent_of_their_mean_size": 33.6}}}, {"quantity": "the atom's binding energy in the deepest minimum that was found at the opening with the sheet's atoms in their places, from the free atom (positive where it binds), in eV", "methods_and_checks": ["Plane-wave PAW DFT in our DFT code, on a neutral, free-standing sheet. r²SCAN+rVV10 (in TaS₂ and NbS₂, rev-vdW-DF2) relaxed the minima and paths, which the learned potential PET-MAD-S 1.6 proposed, and the other functionals are single points at its structures. The barriers are unchecked, as we found no measured one for a metal's passage through a known opening. Against related measurements, mostly on supported sheets or bulk crystals, r²SCAN+rVV10 missed two of our marks. Taking a top under the free atom's energy plus 0.3 eV as passable, it gave 4 of 5 reported outcomes (3 of them inferred with DFT's help), but not the only one that was blocked, Au at bilayer silica. For K on graphene it gave a binding 46% (0.46 eV) stronger, and a height just over 7% lower, than those on graphite, against marks of 25% and 7%. It met our marks on 6 bond lengths in graphene's holes (1.2% off on average; 4 are EXAFS fits of N-doped carbon powders) and on adatoms' sites and magnetism (5 of 6 right, but not Co's site). The search can miss a lower path or minimum. A second one, with other random starts and twice the effort, moved 5 of 58 random cases' barriers by over 0.1 eV: one down by 0.4 eV (53%), and four up by 8 to 14%. Another learned potential led DFT to a barrier over 0.1 eV lower in 2 of 27 (by 4 to 5%), and to such a deeper minimum in 1 of 28 (by 7% of its binding). Cells about twice as large moved 10 barriers by 0.05 eV on average (1.5% of their mean, but 45% of the smallest), and their binding energies by up to 7%, though the cases that depend most on the k-mesh weren't among them. In 4 cases VASP, on the same structures, differed by up to 0.02 eV in the barrier (at most 8%) and up to 0.13 eV in the binding energy (29% of that one)."], "members": [{"member": "no defect", "note": "In r²SCAN+rVV10 a minimum with an atom of the sheet out of its place lies 2.3 eV deeper. The finer k-mesh moved r²SCAN+rVV10's binding energy from 6.59 to 6.13 eV, so it probably depends on the cell's size too. On that mesh the guest leaves a band partly filled, which at this coverage costs an energy that a lone atom wouldn't pay.", "r²SCAN+rVV10": 6.13, "HSE06+rVV10": 6.16, "rev-vdW-DF2": 6.94, "RPBE": 5.97}, {"member": "one S vacancy in the upper face", "note": "In r²SCAN+rVV10 a minimum with an atom of the sheet out of its place lies 0.78 eV deeper. The finer k-mesh moved r²SCAN+rVV10's barrier from 0.42 to 0.59 eV, so it probably depends on the cell's size too.", "r²SCAN+rVV10": 8.89, "HSE06+rVV10": 9.27, "rev-vdW-DF2": 9.13, "RPBE": 8.24}, {"member": "two S vacancies, one in each face and as close as they can be", "note": "In r²SCAN+rVV10 a minimum with an atom of the sheet out of its place lies 1.21 eV deeper.", "r²SCAN+rVV10": 7.56, "HSE06+rVV10": 7.9, "rev-vdW-DF2": 7.75, "RPBE": 6.87}], "agreement": {"margin": 0.1, "all methods": {"on_each_member's_sign": {"agree": 3, "disagree": 0}, "on_each_pair's_order": {"agree": 3, "disagree": 0}}, "HSE06+rVV10 against r²SCAN+rVV10": {"on_each_member's_sign": {"agree": 3, "disagree": 0}, "on_each_pair's_order": {"agree": 3, "disagree": 0}, "mean_difference": 0.25, "mean_absolute_difference_as_percent_of_the_mean_size": 3.3, "mean_absolute_difference_in_changes_between_members_as_percent_of_their_mean_size": 12.7}, "rev-vdW-DF2 against r²SCAN+rVV10": {"on_each_member's_sign": {"agree": 3, "disagree": 0}, "on_each_pair's_order": {"agree": 3, "disagree": 0}, "mean_difference": 0.413, "mean_absolute_difference_as_percent_of_the_mean_size": 5.5, "mean_absolute_difference_in_changes_between_members_as_percent_of_their_mean_size": 22.5}, "RPBE against r²SCAN+rVV10": {"on_each_member's_sign": {"agree": 3, "disagree": 0}, "on_each_pair's_order": {"agree": 3, "disagree": 0}, "mean_difference": -0.5, "mean_absolute_difference_as_percent_of_the_mean_size": 6.6, "mean_absolute_difference_in_changes_between_members_as_percent_of_their_mean_size": 19.2}}}]}